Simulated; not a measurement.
{"material": "amorphous Nb₅₁Ta₄₉ oxide", "nominal_atomic_percent": {"Nb": 14.57, "O": 71.43, "Ta": 14.0}, "how_its_cells_were_made": "The learned potential PET-MAD-S 1.6 cooled 6 melts of about 98 atoms (starting temperature 4000 to 4400 K) at 89 to 98 K/ps, with its pressure corrected to DFT's, to 45% of their starting temperature, and then to 300 K in a few ps. VASP, in r²SCAN+rVV10 without spin, then relaxed each glass's atoms and volume at 0 K. Springs kept the hot anions from pairing. So fast a quench leaves more disorder than a real glass has, and the composition may really crystallise or unmix.", "cell": "Number 5 of 6. One cell's values scatter about the glass's.", "atoms_in_the_cell": {"Nb": 14, "O": 70, "Ta": 14}, "structure": {"method": "A learned potential's quench, last relaxed in r²SCAN+rVV10 by our DFT code.", "cubic_cell_side_angstrom": 11.427, "positions_angstrom": {"Nb": [[1.09, 2.64, 1.56], [10.46, 3.58, 8.39], [11.12, 5.43, 5.0], [4.56, 11.16, 5.55], [9.85, 4.83, 2.35], [3.04, 0.02, 8.94], [6.51, 0.01, 8.87], [2.69, 7.81, 5.08], [3.11, 4.68, 0.07], [7.99, 0.84, 5.61], [4.35, 4.83, 5.59], [6.51, 6.54, 9.31], [4.33, 1.44, 0.23], [2.39, 7.79, 10.21]], "O": [[3.06, 6.52, 0.18], [3.02, 8.51, 3.33], [1.38, 4.39, 0.8], [6.09, 1.95, 8.47], [7.43, 10.49, 4.79], [5.85, 3.04, 2.98], [10.26, 1.52, 8.39], [7.52, 9.79, 0.23], [10.71, 4.96, 9.58], [2.62, 5.09, 9.68], [3.93, 6.6, 6.03], [10.83, 6.95, 6.17], [4.71, 10.97, 7.61], [6.0, 4.76, 9.0], [3.23, 9.52, 8.98], [3.11, 4.26, 7.03], [1.55, 7.59, 8.45], [3.07, 2.61, 1.25], [0.82, 3.86, 4.8], [4.24, 9.11, 6.1], [0.62, 7.01, 10.83], [3.5, 3.35, 4.66], [1.29, 11.36, 8.32], [5.58, 8.89, 1.9], [10.36, 7.74, 8.89], [10.84, 3.27, 2.3], [10.65, 4.33, 6.79], [4.82, 0.41, 10.08], [7.94, 4.0, 2.16], [8.01, 8.74, 2.71], [6.02, 1.93, 0.67], [5.04, 5.52, 3.85], [4.19, 11.41, 1.43], [7.18, 6.36, 2.02], [8.28, 6.32, 9.51], [9.88, 5.38, 0.61], [0.94, 3.04, 8.77], [0.46, 1.44, 0.39], [5.92, 4.33, 6.37], [8.13, 1.65, 3.87], [3.75, 3.03, 10.34], [4.17, 7.35, 9.16], [9.45, 4.87, 4.38], [6.24, 7.5, 7.69], [7.9, 2.52, 6.45], [4.9, 4.78, 0.96], [8.75, 1.72, 0.91], [1.72, 10.38, 1.7], [9.13, 7.72, 0.2], [1.47, 8.79, 6.03], [6.24, 7.26, 11.05], [7.49, 11.34, 7.35], [1.46, 1.68, 3.21], [7.99, 0.39, 10.01], [7.33, 0.05, 2.04], [3.3, 1.69, 8.07], [6.11, 9.61, 9.13], [10.77, 9.93, 7.33], [1.6, 6.39, 4.78], [9.8, 0.44, 5.8], [5.84, 1.0, 5.51], [2.44, 0.39, 10.74], [8.54, 3.63, 8.74], [0.8, 1.56, 6.23], [4.9, 10.41, 3.78], [11.14, 5.99, 3.08], [1.17, 9.41, 10.52], [10.34, 10.73, 0.3], [3.02, 0.63, 5.26], [3.41, 8.91, 0.23]], "Ta": [[11.13, 0.4, 7.23], [2.72, 3.44, 8.65], [4.79, 8.77, 7.98], [10.26, 6.62, 10.46], [6.92, 3.43, 7.85], [7.37, 2.14, 2.24], [7.44, 7.97, 0.94], [3.74, 9.58, 1.88], [6.03, 4.88, 2.41], [1.92, 2.33, 4.87], [6.77, 10.04, 3.14], [0.89, 10.85, 0.18], [0.06, 8.19, 7.44], [8.58, 11.35, 0.29]]}}, "density": {"method": "The volume that VASP's r²SCAN+rVV10 gave after the learned potential's quench.", "known_error": "It was 4% from the measured density (root mean square) in 45 oxide glasses and dense films.", "g_per_cm3": 5.51}, "thermal_conductivity": {"method": "Calculated by the harmonic theory of Allen and Feldman, in r²SCAN+rVV10 without spin, by our plane-wave PAW DFT code. That relaxed the cell's atoms again at its volume, to 0.003 eV/Å, and found its force constants by perturbation theory, at 500 eV and Γ. They were interpolated to 4×4×4 wavevectors, with the long-ranged forces of the Born charges. A mode's diffusivity sums its couplings to the others by the heat flux, and we gave that sum's delta function a Gaussian's standard deviation of 1.1 meV, which is four spacings of the lower half of the modes. The modes have Bose–Einstein statistics, and the structure is frozen at every temperature. Anharmonicity, the long free paths of sound waves, any electrons' heat and a film's interfaces are left out.", "known_error": "It usually reads low, and it failed its check on films. For about 55 bulk oxide glasses at room temperature, it gave a median 0.8 of the measured value, and 0.65 to 1.1 for eight in ten. About a quarter of those were measured as diffusivities, which we multiplied by our own heat capacities. For 19 oxide and nitride films the median was 0.8 too, but that range was 0.5 to 1.6, and it predicted the changes between one laboratory's films no better than assuming none. In–Zn and In–Ga–Zn oxides read 0.45 to 0.75, and no oxide of Hf or Zr could be checked. Other temperatures are nearly unchecked, and the cold values can be much lower still, as Si₃N₄'s was at 100 K.", "at_300_k_w_per_m_k": 0.629, "along_x_y_and_z_at_300_k_w_per_m_k": [0.588, 0.659, 0.641], "by_temperature_w_per_m_k": {"100 K": 0.347, "150 K": 0.458, "200 K": 0.534, "250 K": 0.589, "300 K": 0.629, "400 K": 0.682, "500 K": 0.713, "600 K": 0.732}}, "dielectric_response": {"method": "Perturbation theory in r²SCAN+rVV10 by our DFT code, on a shifted 2×2×2 mesh, with the ions' part from the harmonic modes at Γ. One soft mode can dominate that part in a cell.", "known_error": "These weren't themselves checked against measurements. In 356 oxide cells both constants were a median 2% above those of a method in VASP, whose static constant erred by about 25% against measured oxides. That one was 1.6 to 1.8 times too high for five of nine films with much La or Zr, and only 0.4 to 0.6 of the four highest measured constants, those of Nb₂O₅, SrTa₂O₆, LaLuO₃ and a bismuth borate.", "electronic_dielectric_constant": 4.19, "static_dielectric_constant": 17.8, "mean_born_charges_e": {"Nb": 6.15, "O": -2.48, "Ta": 6.25}}, "run_times": ["r²SCAN+rVV10 relaxation, perturbation theory with a field and Allen–Feldman sums in our DFT code (98 atoms): 599 s on 16 vCPUs (AMD EPYC)."]}